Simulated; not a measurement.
{"formula": "Al2O3", "space_group": "R-3c", "property": "a dopant's or impurity's charge states, levels and formation energy", "of": {"defect": "interstitial Pd"}, "series": ["Guests between the atoms in Al2O3 (R-3c)", "Pd between the atoms in different crystals"], "results": {"r²SCAN": {"method": {"name": "r²SCAN supercell at one k-point, searched from several starting structures in PBEsol, with more supplied afterwards, corrected for its size, and set against HSE06's band edges, with the energies of the states that are stable or nearly so from a larger supercell of 190 atoms", "program": "VASP 6.6.1 for the supercells and the alignment of the band edges, and our DFT code for the host's permittivities, gap in HSE06 and competing phases, with our own scripts for the search, the relaxations and the size correction", "known_error": "As it's run here, against 10 measured levels of interstitials (all in Si or Ge), this method was 0.08 eV off on average, or 7% of the gap (18% at worst), where guessing mid-gap is 27% off. Any that it didn't find in the gap (2) count as at its edge. That passed our mark. As it's run here, against 33 measured levels of 4d and 5d metals on a site (21 in Si or Ge), this method was 0.18 eV off on average, or 14% of the gap (35% at worst), and mostly too high, where guessing mid-gap is 26% off. Any that it didn't find in the gap (5) count as at its edge. That passed our mark. The tests of the method as it's run here weren't blind: the calculation, and our rules for which values count, were refined after results on those cases had been seen, though nothing was fitted to them. Formation energies were checked only for 8 interstitial 3d metals in Si, and were 0.43 eV (16%) from measured ones on average, and mostly too low.", "formation_energies": "They are VASP's, all lowered by 0.17 eV, which is our DFT code's difference from it on single points at a charge of +1, each with its own elements. That is because VASP's PAW files here are lighter."}, "values": {"host_band_gap_in_HSE06_eV": 8.11, "stable_charges": [4, 3, 2, 1, 0, -2], "further_charges_may_be_stable": true, "transition_levels": [{"charges": "+4/+3", "above_valence_band_eV": 1.79, "below_conduction_band_eV": 6.32}, {"charges": "+3/+2", "above_valence_band_eV": 2.69, "below_conduction_band_eV": 5.42}, {"charges": "+2/+1", "above_valence_band_eV": 3.69, "below_conduction_band_eV": 4.42}, {"charges": "+1/0", "above_valence_band_eV": 4.26, "below_conduction_band_eV": 3.85}, {"charges": "0/-2", "above_valence_band_eV": 6.66, "below_conduction_band_eV": 1.45}], "formation_energy_with_fermi_level_at_valence_band_top_eV": {"+4": -2.73, "+3": -0.94, "+2": 1.75, "+1": 5.44, "0": 9.7, "-1": 16.94, "-2": 23.03}, "formation_energy_with_fermi_level_in_mid_gap_eV": 9.49, "growth_for_these_energies": {"favours_the_defect": "most", "chemical_potentials_from_elements_at_0_K_eV": {"Pd": 0.0}, "in_equilibrium_with": ["elemental Pd"]}, "unpaired_electrons": {"+4": 0, "+3": 1, "+2": 2, "+1": 1, "0": 0, "-2": 0}, "capture_of_a_carrier": {"charge_before": 0, "captures": "hole", "zero_phonon_line_eV": 4.26, "relaxation_energy_eV": 1.73, "mean_phonon_energy_meV": 64, "huang_rhys_factor": 27.2, "classical_barrier_to_nonradiative_capture_eV": 0.92, "emission_peak_if_radiative_eV": 2.53, "emission_width_at_300_K_eV": 0.85}}, "bader_charges": {"method": "Bader's partition of r²SCAN's density in our DFT code, on VASP's structures and spins, in units of e. They are usually much smaller than formal charges.", "by_the_cell's_charge": {"+4": {"guest": 1.51, "nearest_neighbours": [{"element": "O", "count": 6, "mean_charge": -1.43, "in_the_perfect_crystal": -1.73}]}, "+3": {"guest": 1.28, "nearest_neighbours": [{"element": "O", "count": 6, "mean_charge": -1.52, "in_the_perfect_crystal": -1.73}]}, "+2": {"guest": 0.75, "nearest_neighbours": [{"element": "Al", "count": 2, "mean_charge": 2.58, "in_the_perfect_crystal": 2.6}, {"element": "O", "count": 6, "mean_charge": -1.58, "in_the_perfect_crystal": -1.73}]}, "+1": {"guest": 0.27, "nearest_neighbours": [{"element": "Al", "count": 2, "mean_charge": 2.57, "in_the_perfect_crystal": 2.6}, {"element": "O", "count": 6, "mean_charge": -1.63, "in_the_perfect_crystal": -1.73}]}, "0": {"guest": -0.37, "nearest_neighbours": [{"element": "Al", "count": 4, "mean_charge": 2.57, "in_the_perfect_crystal": 2.6}, {"element": "O", "count": 5, "mean_charge": -1.65, "in_the_perfect_crystal": -1.73}]}, "−2": {"guest": -1.58, "nearest_neighbours": [{"element": "Al", "count": 4, "mean_charge": 2.53, "in_the_perfect_crystal": 2.6}, {"element": "O", "count": 4, "mean_charge": -1.7, "in_the_perfect_crystal": -1.73}]}}}, "second_code": {"method": "Our DFT code repeated the stable states in r²SCAN as single points on VASP's structures and spins, with its own PAW files and its own energies of the elements. It then searched each for a lower electronic state, with the spin free and the atoms held. The structures, the band edges, any change in a larger supercell and any hydrogen-like estimate are taken from the first calculation, so those aren't checked.", "levels_above_valence_band": {"(+4/+3)": {"VASP_eV": 1.79, "dft_eV": 1.82, "difference_as_percent_of_the_gap": 0.5}, "(+3/+2)": {"VASP_eV": 2.69, "dft_eV": 2.66, "difference_as_percent_of_the_gap": -0.3}, "(+2/+1)": {"VASP_eV": 3.69, "dft_eV": 3.69, "difference_as_percent_of_the_gap": 0.1}, "(+1/0)": {"VASP_eV": 4.26, "dft_eV": 4.27, "difference_as_percent_of_the_gap": 0.0}, "(0/−2)": {"VASP_eV": 6.66, "dft_eV": 6.68, "difference_as_percent_of_the_gap": 0.2}}, "formation_energy_from_the_elements_in_mid_gap": {"VASP_eV": 9.66, "dft_eV": 9.49, "difference_as_percent": -1.8}, "search_by_charge": {"+4": "It found no state more than 0.05 eV lower.", "+3": "It found no state more than 0.05 eV lower.", "+2": "It found no state more than 0.05 eV lower.", "+1": "It found no state more than 0.05 eV lower.", "0": "It found no state more than 0.05 eV lower.", "−2": "It found no state more than 0.05 eV lower."}}, "g0w0": {"method": "Our DFT code ran G₀W₀ from r²SCAN, without spin–orbit coupling, on the host's own cell, with a k-mesh of 3×3×3, and on the defect's closed shells, with the supercell's 80 sites and one k-point. A closed shell's quasiparticle gives the level with the atoms held, and our own code corrects that for the cell's size, taking its charge as a point. VASP's energy of the relaxation that follows is added where an electron leaves, and subtracted where one arrives. A level that takes several electrons at once is the mean of its steps. These levels weren't converged in the cell's size or checked against measurements, and a d or f level can depend strongly on the functional from which G₀W₀ starts.", "host's_gap_eV": 9.68, "levels": {"(+4/+3)": {"r²SCAN's_level_as_percent_of_HSE06's_gap": 22, "G₀W₀'s_level_above_its_valence_band_eV": 2.18, "as_percent_of_its_gap": 22, "steps": [{"from_charge": 4, "to_charge": 3, "G₀W₀'s_level_with_the_atoms_held_eV": 3.37, "r²SCAN's_relaxation_energy_eV": 1.37, "change_in_a_larger_supercell_eV": 0.18}]}, "(+1/0)": {"r²SCAN's_level_as_percent_of_HSE06's_gap": 53, "G₀W₀'s_level_above_its_valence_band_eV": 4.92, "as_percent_of_its_gap": 51, "steps": [{"from_charge": 0, "to_charge": 1, "G₀W₀'s_level_with_the_atoms_held_eV": 3.25, "r²SCAN's_relaxation_energy_eV": 1.73, "change_in_a_larger_supercell_eV": -0.06}]}, "(0/−2)": {"r²SCAN's_level_as_percent_of_HSE06's_gap": 82, "G₀W₀'s_level_above_its_valence_band_eV": 7.4, "as_percent_of_its_gap": 76, "steps": [{"from_charge": 0, "to_charge": -1, "G₀W₀'s_level_with_the_atoms_held_eV": 9.31, "r²SCAN's_relaxation_energy_eV": 1.14, "change_in_a_larger_supercell_eV": -0.06}, {"from_charge": -2, "to_charge": -1, "G₀W₀'s_level_with_the_atoms_held_eV": 4.24, "r²SCAN's_relaxation_energy_eV": 2.4, "change_in_a_larger_supercell_eV": 0.05}]}}}}, "HSE06": {"method": {"name": "HSE06 supercell at one k-point, with the atoms relaxed from where r²SCAN left them after a search in PBEsol, and from the structures that were supplied afterwards, and corrected for its size, with r²SCAN's changes of energy in a larger supercell of 190 atoms", "program": "Our DFT code, after the semilocal runs in VASP 6.6.1, with our own scripts for the search, the relaxations and the size correction", "known_error": "As it's run here, against 9 measured levels of interstitials (all in Si or Ge), this method was 0.13 eV off on average, or 12% of the gap (28% at worst), where guessing mid-gap is 26% off. Any that it didn't find in the gap (2) count as at its edge. That missed our pass mark, since it lacked over a fifth of the levels. It gave no value for 1 more. As it's run here, against 33 measured levels of 4d and 5d metals on a site (21 in Si or Ge), this method was 0.12 eV off on average, or 10% of the gap (32% at worst), and mostly too high, where guessing mid-gap is 26% off. Any that it didn't find in the gap (6) count as at its edge. That passed our mark. The tests of the method as it's run here weren't blind: the calculation, and our rules for which values count, were refined after results on those cases had been seen, though nothing was fitted to them."}, "values": {"host_band_gap_eV": 8.12, "stable_charges": [4, 3, 2, 1, 0, -2], "further_charges_may_be_stable": true, "transition_levels": [{"charges": "+4/+3", "above_valence_band_eV": 1.53, "below_conduction_band_eV": 6.59}, {"charges": "+3/+2", "above_valence_band_eV": 2.48, "below_conduction_band_eV": 5.64}, {"charges": "+2/+1", "above_valence_band_eV": 3.45, "below_conduction_band_eV": 4.67}, {"charges": "+1/0", "above_valence_band_eV": 4.19, "below_conduction_band_eV": 3.93}, {"charges": "0/-2", "above_valence_band_eV": 6.61, "below_conduction_band_eV": 1.51}], "capture_of_a_carrier": {"charge_before": 0, "captures": "hole", "zero_phonon_line_eV": 4.19, "relaxation_energy_eV": 1.82, "mean_phonon_energy_meV": 64, "huang_rhys_factor": 28.3, "classical_barrier_to_nonradiative_capture_eV": 0.77, "emission_peak_if_radiative_eV": 2.37, "emission_width_at_300_K_eV": 0.88}}}, "DD-RSH-CAM": {"method": {"name": "DD-RSH-CAM supercell at one k-point, with the atoms relaxed from where r²SCAN left them after a search in PBEsol, and from the structures that were supplied afterwards, and corrected for its size, with r²SCAN's changes of energy in a larger supercell of 190 atoms", "program": "Our DFT code, after the semilocal runs in VASP 6.6.1, with our own scripts for the search, the relaxations and the size correction", "known_error": "As it's run here, against 9 measured levels of interstitials (all in Si or Ge), this method was 0.23 eV off on average, or 20% of the gap (54% at worst), and mostly too high, where guessing mid-gap is 26% off. Any that it didn't find in the gap (2) count as at its edge. That missed our pass mark, since it lacked over a fifth of the levels. It gave no value for 1 more. As it's run here, against 31 measured levels of 4d and 5d metals on a site (21 in Si or Ge), this method was 0.17 eV off on average, or 13% of the gap (32% at worst), and mostly too high, where guessing mid-gap is 25% off. Any that it didn't find in the gap (6) count as at its edge. That passed our mark. It gave no value for 2 more. The tests of the method as it's run here weren't blind: the calculation, and our rules for which values count, were refined after results on those cases had been seen, though nothing was fitted to them."}, "values": {"host_band_gap_eV": 9.99, "stable_charges": [4, 3, 2, 1, 0, -2], "further_charges_may_be_stable": true, "transition_levels": [{"charges": "+4/+3", "above_valence_band_eV": 2.39, "below_conduction_band_eV": 7.6}, {"charges": "+3/+2", "above_valence_band_eV": 3.59, "below_conduction_band_eV": 6.4}, {"charges": "+2/+1", "above_valence_band_eV": 4.83, "below_conduction_band_eV": 5.16}, {"charges": "+1/0", "above_valence_band_eV": 5.75, "below_conduction_band_eV": 4.24}, {"charges": "0/-2", "above_valence_band_eV": 7.94, "below_conduction_band_eV": 2.05}], "capture_of_a_carrier": {"charge_before": 2, "captures": "electron", "zero_phonon_line_eV": 5.16, "relaxation_energy_eV": 1.56, "mean_phonon_energy_meV": 92, "huang_rhys_factor": 17.0, "classical_barrier_to_nonradiative_capture_eV": 2.08, "emission_peak_if_radiative_eV": 3.6, "emission_width_at_300_K_eV": 0.92}}}}, "agreement": "The functionals r²SCAN, HSE06 and DD-RSH-CAM agree that this defect can turn positive (a donor level) or negative (an acceptor level), and that it is stable at a charge of +4, +3, +2, +1, 0 and −2. A level counts here however deep it is, and needn't dope the crystal. Further charges may be stable in each. Of the levels that can be compared, (+2/+1) differs most: r²SCAN, HSE06 and DD-RSH-CAM put it 45%, 42% and 48% of the way up their gaps, and differ by 6% of the gap. These results aren't independent: they share the structures that were supplied, the hybrids otherwise start from r²SCAN's structures and spins, or from each other's, and try no other charge, and r²SCAN takes HSE06's band edges.", "formation_energy_from_the_elements_in_mid_gap": {"about": "The guest comes from its element at 0 K, and any atom that it replaces returns to its own, so no compound limits their chemical potentials. The Fermi level is in the middle of HSE06's gap, and each method has its own lowest charge there. The elements have r²SCAN's structures and magnetic orders in each method, but for weak moments and moves worth under 0.05 eV, and any change that r²SCAN found in a larger supercell is added in each. Unless it's noted otherwise, the r²SCAN and rev-vdW-DF2 values are VASP's, shifted by our DFT code's difference from it on single points in r²SCAN. The HSE06 value comes from the same code and supercells as its levels, with no dispersion forces. The rev-vdW-DF2 value comes from single points in VASP on r²SCAN's structures and spins, at each charge within 0.5 eV of the lowest in r²SCAN. HSE06's and rev-vdW-DF2's formation energies haven't been checked against measurements. The charge in mid-gap is +1 in r²SCAN, +1 in HSE06, 0 in rev-vdW-DF2. HSE06's value rests on elemental Pd, and a hybrid is poorly suited to a metal with partly filled d bands.", "r²SCAN": {"program": "VASP, shifted towards our DFT code", "charge": 1, "energy_eV": 9.49}, "HSE06": {"program": "our DFT code", "charge": 1, "energy_eV": 9.04, "by_charge_with_fermi_level_at_valence_band_top_eV": {"+4": -2.48, "+3": -0.95, "+2": 1.53, "+1": 4.98, "0": 9.17, "−2": 22.39}}, "rev-vdW-DF2": {"program": "VASP, shifted towards our DFT code", "charge": 0, "energy_eV": 9.5}, "agreement": {"on_the_sign": "they agree", "spread_eV": 0.46, "spread_as_percent_of_the_mean_size": 5}}, "explaining_quantities": {"about": "These are for the first supercell, and the charges that came out stable, except those whose energy is only an estimate. Each functional relaxes from the last one's structure, and stops once it's predicted to gain under 8 meV more (16 in r²SCAN, after its first step), so distances may be a few hundredths of an Å off its own minimum, or still the last one's. One k-point can split bonds that should be equal, by as much as 6% for a soft centre in a narrow gap, and so a splitting of that size doesn't show a real distortion. A guest's move off its site may be false too. Orbitals are Kohn–Sham ones at the supercell's one k-point, which misses the band edges, and count from that functional's own valence-band top with no correction for the cell's charge, so they aren't transition levels. The nearest atoms needn't all be bonded.", "host_band_edges_on_r²SCAN's_structure_with_the_mean_potentials_aligned": {"r²SCAN": {"valence_band_top_eV": 0.0, "conduction_band_bottom_eV": 7.15}, "HSE06": {"valence_band_top_eV": -0.88, "conduction_band_bottom_eV": 7.23}}, "host_static_permittivity_in_r²SCAN_principal_values": [9.4, 9.4, 11.4], "r²SCAN": {"moments_and_shares": "within VASP's atomic spheres", "by_charge": {"+4": {"nearest_atoms_Å": {"O": [1.95, 1.97, 1.97, 2.0, 2.01, 2.04]}, "largest_move_of_a_host_atom_Å": 2.8, "the_cell's_moment_μB": 0, "highest_filled_orbital": {"eV": -0.25, "percent_on_the_guest": 13}, "lowest_empty_orbital": {"eV": 2.35, "percent_on_the_guest": 55}}, "+3": {"nearest_atoms_Å": {"O": [1.97, 2.03, 2.03, 2.05, 2.06, 2.21]}, "largest_move_of_a_host_atom_Å": 2.79, "the_cell's_moment_μB": 1, "moment_on_the_guest_μB": 0.61, "highest_filled_orbital": {"eV": 1.96, "percent_on_the_guest": 54}, "lowest_empty_orbital": {"eV": 2.85, "percent_on_the_guest": 57}}, "+2": {"nearest_atoms_Å": {"O": [2.09, 2.09, 2.09, 2.09, 2.09, 2.09], "Al": [2.28, 2.28]}, "largest_move_of_a_host_atom_Å": 0.36, "the_cell's_moment_μB": 2, "moment_on_the_guest_μB": 1.19, "highest_filled_orbital": {"eV": 1.79, "percent_on_the_guest": 54}, "lowest_empty_orbital": {"eV": 3.56, "percent_on_the_guest": 66}}, "+1": {"nearest_atoms_Å": {"O": [2.07, 2.09, 2.15, 2.17, 2.2, 2.32], "Al": [2.2, 2.28]}, "largest_move_of_a_host_atom_Å": 0.35, "the_cell's_moment_μB": 1, "moment_on_the_guest_μB": 0.68, "highest_filled_orbital": {"eV": 3.23, "percent_on_the_guest": 69}, "lowest_empty_orbital": {"eV": 4.2, "percent_on_the_guest": 71}}, "0": {"nearest_atoms_Å": {"O": [2.04, 2.13, 2.13, 2.4, 2.46], "Al": [2.26, 2.26, 2.36, 2.38]}, "largest_move_of_a_host_atom_Å": 0.62, "the_cell's_moment_μB": 0, "highest_filled_orbital": {"eV": 3.16, "percent_on_the_guest": 73}, "lowest_empty_orbital": {"eV": 6.72, "percent_on_the_guest": 29}}, "-2": {"nearest_atoms_Å": {"Al": [2.18, 2.2, 2.25, 2.6], "O": [2.21, 2.38, 2.42, 2.63, 2.7]}, "largest_move_of_a_host_atom_Å": 2.65, "the_cell's_moment_μB": 0, "highest_filled_orbital": {"eV": 2.96, "percent_on_the_guest": 44}, "lowest_empty_orbital": {"eV": 7.43, "percent_on_the_guest": 39}}}}, "HSE06": {"moments_and_shares": "Hirshfeld's and Voronoi's, in our DFT code", "by_charge": {"+4": {"nearest_atoms_Å": {"O": [1.93, 1.94, 1.95, 1.97, 1.99, 2.01]}, "largest_move_of_a_host_atom_Å": 2.8, "the_cell's_moment_μB": 0, "highest_filled_orbital": {"eV": -0.29, "percent_on_the_guest": 5}, "lowest_empty_orbital": {"eV": 3.85, "percent_on_the_guest": 48}}, "+3": {"nearest_atoms_Å": {"O": [1.95, 2.0, 2.01, 2.03, 2.05, 2.19]}, "largest_move_of_a_host_atom_Å": 2.79, "the_cell's_moment_μB": 1, "moment_on_the_guest_μB": 0.61, "highest_filled_orbital": {"eV": 1.8, "percent_on_the_guest": 42}, "lowest_empty_orbital": {"eV": 4.37, "percent_on_the_guest": 52}}, "+2": {"nearest_atoms_Å": {"O": [2.08, 2.08, 2.08, 2.08, 2.08, 2.08], "Al": [2.29, 2.29]}, "largest_move_of_a_host_atom_Å": 0.36, "the_cell's_moment_μB": 2, "moment_on_the_guest_μB": 1.22, "highest_filled_orbital": {"eV": 1.62, "percent_on_the_guest": 43}, "lowest_empty_orbital": {"eV": 4.99, "percent_on_the_guest": 60}}, "+1": {"nearest_atoms_Å": {"O": [2.07, 2.08, 2.14, 2.16, 2.2, 2.3], "Al": [2.21, 2.28]}, "largest_move_of_a_host_atom_Å": 0.35, "the_cell's_moment_μB": 1, "moment_on_the_guest_μB": 0.68, "highest_filled_orbital": {"eV": 3.03, "percent_on_the_guest": 57}, "lowest_empty_orbital": {"eV": 5.83, "percent_on_the_guest": 65}}, "0": {"nearest_atoms_Å": {"O": [2.03, 2.11, 2.11, 2.4, 2.45], "Al": [2.26, 2.27, 2.36, 2.38]}, "largest_move_of_a_host_atom_Å": 0.6, "the_cell's_moment_μB": 0, "highest_filled_orbital": {"eV": 3.11, "percent_on_the_guest": 62}, "lowest_empty_orbital": {"eV": 7.98, "percent_on_the_guest": 16}}, "-2": {"nearest_atoms_Å": {"Al": [2.18, 2.21, 2.26, 2.63, 2.72], "O": [2.18, 2.36, 2.39, 2.62, 2.7]}, "largest_move_of_a_host_atom_Å": 2.64, "the_cell's_moment_μB": 0, "highest_filled_orbital": {"eV": 3.34, "percent_on_the_guest": 26}, "lowest_empty_orbital": {"eV": 8.48, "percent_on_the_guest": 21}}}}, "DD-RSH-CAM": {"moments_and_shares": "Hirshfeld's and Voronoi's, in our DFT code", "by_charge": {"+4": {"nearest_atoms_Å": {"O": [1.92, 1.93, 1.95, 1.96, 1.98, 1.99]}, "largest_move_of_a_host_atom_Å": 2.8, "the_cell's_moment_μB": 0, "highest_filled_orbital": {"eV": -0.34, "percent_on_the_guest": 1}, "lowest_empty_orbital": {"eV": 6.08, "percent_on_the_guest": 50}}, "+3": {"nearest_atoms_Å": {"O": [1.95, 1.99, 1.99, 2.02, 2.06, 2.18]}, "largest_move_of_a_host_atom_Å": 2.8, "the_cell's_moment_μB": 1, "moment_on_the_guest_μB": 0.66, "highest_filled_orbital": {"eV": 1.5, "percent_on_the_guest": 35}, "lowest_empty_orbital": {"eV": 6.53, "percent_on_the_guest": 54}}, "+2": {"nearest_atoms_Å": {"O": [2.07, 2.07, 2.07, 2.07, 2.07, 2.07], "Al": [2.29, 2.29]}, "largest_move_of_a_host_atom_Å": 0.37, "the_cell's_moment_μB": 2, "moment_on_the_guest_μB": 1.31, "highest_filled_orbital": {"eV": 1.31, "percent_on_the_guest": 37}, "lowest_empty_orbital": {"eV": 7.78, "percent_on_the_guest": 63}}, "+1": {"nearest_atoms_Å": {"O": [2.07, 2.08, 2.13, 2.15, 2.2, 2.28], "Al": [2.21, 2.28]}, "largest_move_of_a_host_atom_Å": 0.35, "the_cell's_moment_μB": 1, "moment_on_the_guest_μB": 0.73, "highest_filled_orbital": {"eV": 3.1, "percent_on_the_guest": 56}, "lowest_empty_orbital": {"eV": 8.8, "percent_on_the_guest": 68}}, "0": {"nearest_atoms_Å": {"O": [2.04, 2.11, 2.12, 2.4, 2.44], "Al": [2.25, 2.27, 2.38, 2.39]}, "largest_move_of_a_host_atom_Å": 0.59, "the_cell's_moment_μB": 0, "highest_filled_orbital": {"eV": 3.15, "percent_on_the_guest": 61}, "lowest_empty_orbital": {"eV": 10.06, "percent_on_the_guest": 15}}, "-2": {"nearest_atoms_Å": {"O": [2.19, 2.37, 2.4, 2.63, 2.71], "Al": [2.19, 2.22, 2.25, 2.64, 2.72]}, "largest_move_of_a_host_atom_Å": 2.66, "the_cell's_moment_μB": 0, "highest_filled_orbital": {"eV": 3.87, "percent_on_the_guest": 26}, "lowest_empty_orbital": {"eV": 10.45, "percent_on_the_guest": 20}}}}}, "structure": {"host": {"relaxed_in": "r²SCAN", "relaxed_by": "our DFT code", "cell": {"a": 4.759, "c": 12.996}, "sites": [["Al", "12c", 0, 0, 0.1481], ["O", "18e", 0.3064, 0, 0.25]], "starting_structure": "a measured one from the Crystallography Open Database"}, "defect_in_r²SCAN": {"supercell_vectors_Å": [[-4.759, -8.244, 0.0], [-9.519, 0.0, 0.0], [-4.759, -2.748, -8.664]], "the_16_nearest_atoms_from_the_guest_by_charge_Å": {"+4": [["O", 1.73, 0.09, -0.9], ["O", 0.76, 1.25, 1.31], ["O", -1.01, 1.42, -0.92], ["O", 0.69, -1.34, 1.31], ["O", -0.92, -1.52, -0.94], ["O", -1.63, -0.08, 1.22], ["Al", 0.03, -0.02, 2.71], ["Al", 2.42, 1.37, 0.41], ["Al", -2.44, -1.41, 0.16], ["Al", -2.45, 1.47, 0.42], ["Al", 0.04, -2.86, 0.43], ["O", 1.62, 2.58, -0.91], ["O", 1.4, -2.75, -0.9], ["O", -3.11, -0.06, -0.9], ["Al", 2.37, -1.41, -1.76], ["Al", 0.0, 2.75, -1.77]], "+3": [["O", -0.72, -1.61, -0.87], ["O", 0.82, 1.26, 1.35], ["O", -1.48, 0.03, 1.39], ["O", 1.84, -0.05, -0.89], ["O", -1.02, 1.55, -0.89], ["O", 0.95, -1.44, 1.38], ["Al", 0.03, 0.01, 2.69], ["Al", -2.37, 1.39, 0.46], ["Al", 2.43, -1.41, 0.23], ["Al", -0.03, -2.83, 0.51], ["Al", 2.46, 1.45, 0.49], ["O", -3.05, 0.1, -0.85], ["O", 1.69, 2.58, -0.84], ["Al", -2.37, -1.38, -1.71], ["O", 1.61, -2.68, -0.83], ["Al", 0.03, 2.75, -1.7]], "+2": [["O", -1.72, 0.05, 1.18], ["O", -0.9, -1.47, -1.18], ["O", 0.9, 1.47, 1.18], ["O", -0.82, 1.52, -1.18], ["O", 0.82, -1.52, 1.17], ["O", 1.72, -0.05, -1.18], ["Al", 0.0, 0.0, 2.28], ["Al", 0.0, 0.0, -2.28], ["Al", -2.46, -1.43, 0.26], ["Al", 0.0, 2.85, 0.26], ["Al", 2.46, 1.43, -0.26], ["Al", -2.47, 1.42, -0.26], ["Al", 0.0, -2.85, -0.26], ["Al", 2.47, -1.42, 0.26], ["O", 3.08, 0.12, 1.07], ["O", -3.08, -0.12, -1.07]], "+1": [["O", 1.03, 1.41, 1.11], ["O", -1.73, -0.13, 1.16], ["O", 1.77, -0.21, -1.21], ["O", -0.87, -1.59, -1.19], ["Al", 0.07, -0.27, 2.18], ["O", -0.87, 1.45, -1.41], ["Al", 0.02, -0.12, -2.27], ["O", 0.9, -1.79, 1.17], ["Al", 0.06, 2.71, 0.17], ["Al", -2.4, 1.28, -0.36], ["Al", 2.49, 1.28, -0.3], ["Al", -2.4, -1.57, 0.2], ["Al", 2.47, -1.56, 0.21], ["Al", 0.06, -2.96, -0.28], ["O", -1.58, 2.44, 0.99], ["O", 1.47, 2.58, -1.14]], "0": [["O", -0.71, 1.03, -1.61], ["O", 1.44, 1.02, 1.2], ["O", -1.44, -0.68, 1.41], ["Al", 0.35, -0.57, -2.16], ["Al", 0.38, -0.64, 2.14], ["Al", -2.13, 0.93, -0.41], ["Al", 0.4, 2.33, 0.3], ["O", -0.57, -2.01, -1.18], ["O", 2.08, -0.64, -1.15], ["O", 1.13, -2.07, 1.12], ["O", -1.3, 2.1, 1.04], ["Al", -2.06, -1.94, 0.26], ["Al", 2.76, 0.86, -0.24], ["O", 1.76, 2.19, -1.09], ["O", -2.76, -0.67, -1.09], ["Al", -2.02, 0.8, 2.38]], "-2": [["Al", 0.44, 1.18, -1.77], ["Al", 0.7, -2.09, -0.06], ["O", 1.27, -0.41, 1.77], ["Al", -2.04, -0.45, 0.83], ["O", 2.12, 0.85, -0.67], ["O", -1.27, 1.19, 1.68], ["Al", -1.85, -0.31, -1.8], ["O", -0.32, 2.54, -0.64], ["O", -1.14, -1.74, 1.72], ["Al", 0.41, 1.04, 2.52], ["O", 1.52, -1.71, -1.66], ["O", -2.75, 0.9, -0.54], ["Al", 2.88, -0.44, 0.84], ["Al", -1.97, 2.37, 0.25], ["O", 1.31, 2.35, 1.55], ["O", -1.07, 1.06, -2.85]]}}}, "notes": {"on all the methods": ["Charges from +4 to −2 were calculated, in a supercell of 80 atoms whose images lie 9.5 Å apart. There, at one mean-value k-point, away from Γ, VASP relaxed 91 defect structures with PBEsol, and then, with r²SCAN, the best at each charge that the defect held. A relaxation stops, often at its first step in the second functional, once it is predicted to gain under 4 meV more in the first or 8 meV in the second (16 after its first step), and that gain is counted. One that runs out of steps may have up to 50 meV left. The size correction (after Kumagai and Oba) uses a static permittivity of 9.4 to 11.4 by axis. Of the structures in PBEsol, 60 began from random places, at charges of +4, +3, +2, +1, 0, −1 and −2, and one of these came to no usable end. Where PBEsol left other forms near the best there, the lowest few were relaxed in r²SCAN too. Last, eight in PBEsol began from the best structure of a nearby charge. That stage, with its finds carried to nearby charges, lowered the first supercell's own state by 1.14 eV at +4 and 0.84 eV at +3. Since the first supercell's size can decide between close structures, one more of them, at a charge of +2, was relaxed in r²SCAN in a larger one too. No clearly lower state came of that. After all that, one more structure was supplied, since other runs of ours suggested a lower state or a further stable charge. At −2 there was one that we had reached by relaxations, at this charge or others, from a structure that our searches by DFT had found for another guest in this crystal. That one was relaxed in r²SCAN in the first supercell and, if it was sound there, in the larger one, which decides. That lowered r²SCAN's own state by 0.68 eV at −2. Each form that we had reached so was also tried in PBEsol at any nearby charge where it seemed promising, and only the best were supplied.", "No charge more positive than +4 was calculated, though it may reach one, so a level may be missing, and the formation energy too high.", "But for what was supplied, only its likeliest places and some random ones were calculated, so a lower one may have been missed.", "A guest that takes a host atom's site, and leaves that atom between the others, can count as this defect too, but the search often misses such forms. The values aren't compared with those of the two as separate defects, which may cost less.", "At a charge of +4 and +3 it has in effect taken one Al's site in the first supercell, so the atom without a site is the host's.", "Only the nearest neighbours are listed, so longer bonds may be left out.", "Every value leaves out spin–orbit coupling, which in r²SCAN hardly changes the host's gap.", "The host was relaxed with its symmetry kept. On a coarser k-mesh that both codes took, VASP's gap with the supercell's PAW files differs from our DFT code's in HSE06 by −0.025 eV (−0.3%), and in DD-RSH-CAM by −0.117 eV (−1.2%). The conduction-band bottom is set by our DFT code's gap, so depths below it from VASP's cells would change by as much against VASP's own.", "DD-RSH-CAM's share of exact exchange comes from the electronic permittivity in r²SCAN, and wasn't made self-consistent. Fitted to the screening in the random-phase approximation on r²SCAN's bands, its inverse range is 1.56 Å⁻¹.", "The search can still miss a lower structure. In 91 settled defects of a random sample, twelve further random starting structures at each charge that they held lowered the least energy at some Fermi level by over 0.1 eV in 11, in r²SCAN's first supercell. The median of those falls was 0.4 eV (17% of the gap), and the largest 1.9 eV. Counting unstable charges too, 27 of 424 states fell by over 0.1 eV. This record's values include no such further random structures.", "To scale any error here, 0.1 eV is 1.2% of this crystal's gap in HSE06. The tests and other runs of ours that the methods' notes cite mostly used earlier builds of the programs."], "on r²SCAN": ["Aligned by the mean electrostatic potential, HSE06's valence-band top lies 0.88 eV below r²SCAN's, and its conduction-band bottom 0.07 eV above r²SCAN's, whose gap is 7.15 eV with the supercell's settings. Unless it is said below, a deep level stays put while those edges move, so its depth changes by that edge's shift.", "With r²SCAN, VASP also relaxed the states that are stable or nearly so in a larger supercell, of 190 atoms whose images lie 12.7 Å apart, and corrected them likewise. That changed their energies by −0.18 eV at +4, 0.00 eV at +3, −0.06 eV at +2, −0.07 eV at +1, −0.13 eV at 0, −0.19 eV at −1 and −0.14 eV at −2. The results include those changes, while the structures and the relaxation that follows a capture are the first cell's. Any other charge takes the change of the nearest one that was repeated. Counting from the valence-band top, the first cell alone gave (+4/+3) at 1.61 eV; (+3/+2) at 2.75 eV; (+2/+1) at 3.70 eV; (+1/0) at 4.32 eV; (0/−2) at 6.67 eV. A still larger cell might move (+4/+3) by up to as much again, either way.", "The level (0/−2) takes more than one electron at once (negative U), and there the charge −1 lies 0.57 eV higher.", "At a charge of +2, with two unpaired electrons and 60% of the atoms' spin on one Pd, it has 6 O at 2.09 Å and 2 Al at 2.28 Å. At a charge of +1, with one unpaired electron and 65% of the atoms' spin on one Pd, it has 6 O at 2.07 to 2.32 Å and 2 Al at 2.20 to 2.28 Å. At a charge of +3, with one unpaired electron and 62% of the atoms' spin on one Pd, it has 6 O at 1.97 to 2.21 Å, and one Al atom has moved 2.8 Å away from it. At a charge of +4, it has 6 O at 1.95 to 2.04 Å, and one Al atom has moved 2.8 Å away from it. At a charge of 0, it has 5 O at 2.04 to 2.46 Å and 4 Al at 2.26 to 2.38 Å.", "At a charge of 0 the defect can capture a hole from the valence-band top, which frees 4.26 eV. The atoms then move, by 5.4 amu^½ Å in mass-weighted distance, and give 1.73 eV to phonons, so the emission peaks at 2.53 eV. Of that relaxation, 0.50 eV is the correction for the cell's size, mostly for the ions' polarisation beyond it. The motion and its forces are only those within the cell. By the forces that set off that motion, the phonons' mean energy is 64 meV, and so the Huang–Rhys factor is 27. That makes the band 0.78 eV wide at half its height in the cold, and 0.85 eV at 300 K. The two states' parabolas cross 0.92 eV up, which is the classical barrier to capture without light. Any error in HSE06's gap passes into these energies. Stiff modes rule the phonons' mean energy, so the Huang–Rhys factor is a lower bound. This isn't the light of a transition within Pd's own d or f shells, which wasn't calculated. The hole is taken from its band's edge, though by this method it first traps itself in this crystal, by 0.80 eV, which would lower the zero-phonon line by as much. In our tests of an earlier version of this method in GaN, emission peaks were 0.15 to 0.9 eV too low, or 4 to 26% of its gap.", "Where Pd has a partly filled d or f shell, its levels are less sure, since r²SCAN misplaces such a shell.", "With the Fermi level less than 0.68 eV above the valence-band top its energy is below zero, so it would form until it had pushed the Fermi level back.", "The size correction reaches 4.5 eV in the first supercell, so the energy at a charge of +4, +3 and +2 is less sure. Its structure at a charge of −2 isn't described here, and may differ by bonds that are broken or made. HSE06 often makes so wide a gap too narrow, by a few tenths of an eV or, in the widest, by over 2 eV, so levels may lie further from one edge or both than is given, and one just inside the true gap may be missed. The edges' error also passes into the formation energies of charged states, and of those with a shallow or localised carrier.", "The chemical potentials rest on energies at 0 K in r²SCAN, by our DFT code, of the elements, the host and any competing phases, each relaxed within its symmetry and searched for lower magnetic states in small cells. Those phases were picked from lists of known and predicted crystals by earlier calculations and learned potentials' estimates, so one may have been missed. Unmeasured cells that seem to be only the host with a little of the guest weren't counted."], "on HSE06": ["Our DFT code then relaxed the perfect cell and eight of the defect's structures in HSE06, on the same lattice. The perfect cell's atoms hardly moved. The valence-band top and the gap of 8.12 eV are HSE06's by our DFT code for the crystal's own cell, whose atoms were relaxed likewise, but on a k-mesh and with its symmetry kept. That widened the gap by 0.01 eV.", "At each structure's end our DFT code searched for a lower electronic state, with the net spin free. The atoms were held in that search, so it can miss a state that is lower only once they have moved. For the states that count it found none more than 0.03 eV lower.", "Last, this hybrid relaxed the defect straight from each supplied structure. At −2 that gave the state that counts, whose gain on relaxing is from there.", "With r²SCAN, VASP also relaxed the states that are stable or nearly so in a larger supercell, of 190 atoms whose images lie 12.7 Å apart, and corrected them likewise. That changed their energies by −0.18 eV at +4, 0.00 eV at +3, −0.06 eV at +2, −0.07 eV at +1, −0.13 eV at 0, −0.19 eV at −1 and −0.14 eV at −2. HSE06 wasn't run in that cell, and its energies at those charges are given the same changes. A still larger cell might move a level by up to as much again, either way. Any other charge takes the change of the nearest one that was repeated.", "As the Fermi level rises through the gap, the defect's charge goes from +4 to +3, then +2, then +1, then 0, then −2. (+4/+3) lies 1.53 eV above the valence-band top and 6.59 eV below the conduction-band bottom. (+3/+2) lies 2.48 eV above the valence-band top and 5.64 eV below the conduction-band bottom. (+2/+1) lies 3.45 eV above the valence-band top and 4.67 eV below the conduction-band bottom. (+1/0) lies 4.19 eV above the valence-band top and 3.93 eV below the conduction-band bottom. (0/−2) lies 6.61 eV above the valence-band top and 1.51 eV below the conduction-band bottom. It takes more than one electron at once (negative U), and there the charge −1 lies 0.66 eV higher.", "Counting from the valence-band top, the study from r²SCAN's energies, in HSE06's gap of 8.11 eV on r²SCAN's structure, has (+4/+3) at 1.79 eV; (+3/+2) at 2.69 eV; (+2/+1) at 3.69 eV; (+1/0) at 4.26 eV; (0/−2) at 6.66 eV.", "At a charge of +2, with two unpaired electrons and 60% of the atoms' spin on one Pd, it has 6 O at 2.08 Å and 2 Al at 2.29 Å. At a charge of +3, with one unpaired electron and 61% of the atoms' spin on one Pd, it has 6 O at 1.95 to 2.19 Å, and one Al atom has moved 2.8 Å away from it. At a charge of +1, with one unpaired electron and 65% of the atoms' spin on one Pd, it has 6 O at 2.07 to 2.30 Å and 2 Al at 2.21 to 2.28 Å. At a charge of +4, it has 6 O at 1.93 to 2.01 Å, and one Al atom has moved 2.8 Å away from it. At a charge of 0, it has 5 O at 2.03 to 2.45 Å and 4 Al at 2.26 to 2.38 Å.", "The defect's own relaxation in HSE06 gained 0.05 eV at +4, 0.03 eV at +3, 0.01 eV at +2, 0.01 eV at +1, 0.01 eV at 0, 0.01 eV at −1 and 0.01 eV at −2.", "At a charge of 0 the defect can capture a hole from the valence-band top, which frees 4.19 eV. The atoms then move, by 5.5 amu^½ Å in mass-weighted distance, and give 1.82 eV to phonons, so the emission peaks at 2.37 eV. Of that relaxation, 0.51 eV is the correction for the cell's size, mostly for the ions' polarisation beyond it. The motion and its forces are only those within the cell. By the forces that set off that motion, the phonons' mean energy is 64 meV, and so the Huang–Rhys factor is 28. That makes the band 0.81 eV wide at half its height in the cold, and 0.88 eV at 300 K. The two states' parabolas cross 0.77 eV up, which is the classical barrier to capture without light. Any error in HSE06's gap passes into these energies. Stiff modes rule the phonons' mean energy, so the Huang–Rhys factor is a lower bound. This isn't the light of a transition within Pd's own d or f shells, which wasn't calculated. This hybrid's light, as it's calculated here, wasn't checked against measurement.", "Where Pd has a partly filled d or f shell, its levels are less sure, since its starting structures and spins come mostly from semilocal functionals, and a hybrid too can misplace such a shell.", "HSE06 often makes so wide a gap too narrow, by a few tenths of an eV or, in the widest, by over 2 eV, so levels may lie further from one edge or both than is given, and one just inside the true gap may be missed."], "on DD-RSH-CAM": ["Our DFT code then relaxed the perfect cell and eight of the defect's structures in DD-RSH-CAM, on the same lattice. The perfect cell's atoms hardly moved. The valence-band top and the gap of 9.99 eV are DD-RSH-CAM's by our DFT code for the crystal's own cell, whose atoms were relaxed likewise, but on a k-mesh and with its symmetry kept. That widened the gap by 0.01 eV. DD-RSH-CAM's share of exact exchange falls from 100% at short range to 32% at long range, which is the inverse of the crystal's electronic permittivity, and is half way between at 0.3 Å.", "At each structure's end our DFT code searched for a lower electronic state, with the net spin free. The atoms were held in that search, so it can miss a state that is lower only once they have moved. For the states that count it found none more than 0.03 eV lower.", "Last, this hybrid relaxed the defect straight from each supplied structure. At −2 that gave the state that counts, whose gain on relaxing is from there.", "With r²SCAN, VASP also relaxed the states that are stable or nearly so in a larger supercell, of 190 atoms whose images lie 12.7 Å apart, and corrected them likewise. That changed their energies by −0.18 eV at +4, 0.00 eV at +3, −0.06 eV at +2, −0.07 eV at +1, −0.13 eV at 0, −0.19 eV at −1 and −0.14 eV at −2. DD-RSH-CAM wasn't run in that cell, and its energies at those charges are given the same changes. A still larger cell might move a level by up to as much again, either way. Any other charge takes the change of the nearest one that was repeated.", "As the Fermi level rises through the gap, the defect's charge goes from +4 to +3, then +2, then +1, then 0, then −2. (+4/+3) lies 2.39 eV above the valence-band top and 7.60 eV below the conduction-band bottom. (+3/+2) lies 3.59 eV above the valence-band top and 6.40 eV below the conduction-band bottom. (+2/+1) lies 4.83 eV above the valence-band top and 5.16 eV below the conduction-band bottom. (+1/0) lies 5.75 eV above the valence-band top and 4.24 eV below the conduction-band bottom. (0/−2) lies 7.94 eV above the valence-band top and 2.05 eV below the conduction-band bottom. It takes more than one electron at once (negative U), and there the charge −1 lies 0.77 eV higher.", "Counting from the valence-band top, the study from r²SCAN's energies, in HSE06's gap of 8.1 eV, has (+4/+3) at 1.79 eV; (+3/+2) at 2.69 eV; (+2/+1) at 3.69 eV; (+1/0) at 4.26 eV; (0/−2) at 6.66 eV. That puts (+4/+3) 6.32 eV, (+3/+2) 5.42 eV, (+2/+1) 4.42 eV, (+1/0) 3.85 eV and (0/−2) 1.45 eV below HSE06's conduction-band bottom.", "At a charge of +2, with two unpaired electrons and 64% of the atoms' spin on one Pd, it has 6 O at 2.07 Å and 2 Al at 2.29 Å. At a charge of +3, with one unpaired electron and 65% of the atoms' spin on one Pd, it has 6 O at 1.95 to 2.18 Å, and one Al atom has moved 2.8 Å away from it. At a charge of +1, with one unpaired electron and 68% of the atoms' spin on one Pd, it has 6 O at 2.07 to 2.28 Å and 2 Al at 2.21 to 2.28 Å. At a charge of +4, it has 6 O at 1.92 to 1.99 Å, and one Al atom has moved 2.8 Å away from it. At a charge of 0, it has 5 O at 2.04 to 2.44 Å and 4 Al at 2.25 to 2.39 Å.", "The defect's own relaxation in DD-RSH-CAM gained 0.12 eV at +4, 0.08 eV at +3, 0.04 eV at +2, 0.04 eV at +1, 0.03 eV at 0, 0.05 eV at −1 and 0.04 eV at −2.", "At a charge of +2 the defect can capture an electron from the conduction-band bottom, which frees 5.16 eV. The atoms then move, by 2.1 amu^½ Å in mass-weighted distance, and give 1.56 eV to phonons, so the emission peaks at 3.60 eV. Of that relaxation, 0.52 eV is the correction for the cell's size, mostly for the ions' polarisation beyond it. The motion and its forces are only those within the cell. By the forces that set off that motion, the phonons' mean energy is 92 meV, and so the Huang–Rhys factor is 17. That makes the band 0.89 eV wide at half its height in the cold, and 0.92 eV at 300 K. The two states' parabolas cross 2.1 eV up, which is the classical barrier to capture without light. Any error in DD-RSH-CAM's gap passes into these energies. Stiff modes rule the phonons' mean energy, so the Huang–Rhys factor is a lower bound. This isn't the light of a transition within Pd's own d or f shells, which wasn't calculated. This hybrid's light, as it's calculated here, wasn't checked against measurement.", "Where Pd has a partly filled d or f shell, its levels are less sure, since its starting structures and spins come mostly from semilocal functionals, and a hybrid too can misplace such a shell.", "In our tests on oxides of Zn, Cd or main-group metals, DD-RSH-CAM's gap was usually wider than the measured one, in nine of them by 0.7 eV on average. So this gap may be too wide, and levels may lie nearer one edge or both than is given."]}, "run_times": ["HSE06 single point, with a search for lower states, in our DFT code (80 atoms): 145 s on 8 vCPUs (AMD EPYC).", "HSE06 relaxation, with a search for lower states, in our DFT code, 2 runs (80 to 81 atoms): 60 to 499 s each on 8 vCPUs (AMD EPYC, Intel Xeon).", "HSE06 band edges of the host in our DFT code (10 atoms): 10 s on 16 vCPUs (AMD EPYC).", "HSE06 relaxation of the host's own cell in our DFT code (10 atoms): 27 s on 8 vCPUs (Intel Xeon).", "HSE06 band edges of the host in our DFT code (10 atoms): 23 s on 8 vCPUs (AMD EPYC).", "HSE06 relaxation, with a search for lower states, in our DFT code, 7 runs (81 atoms): 12 to 25 s each on one H200.", "DD-RSH-CAM single point, with a search for lower states, in our DFT code (80 atoms): 190 s on 8 vCPUs (AMD EPYC).", "DD-RSH-CAM relaxation, with a search for lower states, in our DFT code, 3 runs (80 to 81 atoms): 142 to 1,020 s each on 8 vCPUs (AMD EPYC, AMD EPYC 9755, Intel Xeon).", "DD-RSH-CAM band edges of the host in our DFT code (10 atoms): 16 s on 16 vCPUs (AMD EPYC).", "DD-RSH-CAM relaxation of the host's own cell in our DFT code (10 atoms): 128 s on 8 vCPUs (Intel Xeon).", "DD-RSH-CAM band edges of the host in our DFT code (10 atoms): 110 s on 8 vCPUs (Intel Xeon).", "DD-RSH-CAM relaxation, with a search for lower states, in our DFT code, 7 runs (81 atoms): 23 to 50 s each on one H200.", "HSE06 single point, with a search for lower states, in our DFT code (81 atoms): 18 s on one H200.", "DD-RSH-CAM single point, with a search for lower states, in our DFT code (81 atoms): 49 s on one H200.", "HSE06 single point of a reference in our DFT code (1 atoms): 21 s on 8 vCPUs (AMD EPYC).", "r²SCAN single point, with a search for lower states, in our DFT code, 7 runs (80 to 81 atoms): 42 to 85 s each on 8 vCPUs (AMD EPYC, AMD EPYC 9755, Intel Xeon).", "r²SCAN single point of a reference in our DFT code (1 atoms): 3 s on 8 vCPUs (AMD EPYC).", "G₀W₀ of the host in our DFT code (10 atoms): 29 s on 16 vCPUs (Intel Xeon).", "G₀W₀ of a doped supercell in our DFT code, 3 runs (81 atoms): 21 to 228 s each on 16 vCPUs (AMD EPYC)."]}